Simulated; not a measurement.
{"formula": "Rb3HS", "space_group": "P-1", "property": "refractive index and optical absorption", "method": {"name": "r²SCAN+rVV10 by independent particles, moved to HSE06's gap, without excitons, local fields, phonons or spin–orbit coupling", "program": "dft", "known_error": "In our tests on 54 crystals with direct gaps over 1.2 eV, it missed the refractive index measured below the gap by 3% on average, while Abbe numbers were about a quarter too high, and absorption near the edge was often only half the measured."}, "notes": ["The onsets share the error of HSE06's gap. In our tests on 150 semiconductors to which it gave 1 to 4 eV, HSE06 missed the measured gap by 0.3 eV on average, and was up to about 1 eV too narrow in ionic ones.", "Coordinates of k are in the reciprocal axes of the conventional cell.", "The remaining notes are on the crystal's structure and ground state.", "The gap in r²SCAN+rVV10 is typically 20 to 30% too narrow, by our tests."], "values": {"refractive_index_at_long_wavelengths": 1.74, "electronic_permittivity": 3.03, "refractive_index_at_589_nm": 1.81, "refractive_index_at_589_nm_by_polarisation": {"at 30° from b": 1.8, "at 46° from a": 1.81, "at 31° from c": 1.82}, "birefringence_at_long_wavelengths": 0.015, "birefringence_at_589_nm": 0.019, "abbe_number": 14, "onset_of_direct_absorption_at_1_per_μm_eV": 3.87, "onset_above_band_gap_eV": 0.16, "onset_of_direct_absorption_at_10_per_μm_eV": 4.02, "direct_absorption_at_589_nm_per_μm": 0, "efficiency_of_an_ideal_solar_cell_0.5_μm_thick_by_direct_absorption_percent": 0.1}, "structure": {"cell": {"a": 5.546, "b": 7.706, "c": 8.665, "alpha": 104.09, "beta": 106.63, "gamma": 98.62}, "sites": [["Rb", "2i", 0.0792, 0.2449, 0.4651], ["Rb", "2i", 0.317, 0.5401, 0.1931], ["Rb", "2i", 0.3613, 0.0204, 0.1547], ["H", "2i", 0.3935, 0.6565, 0.5809], ["S", "2i", 0.1692, 0.1959, 0.8356]], "relaxed_in": "r²SCAN+rVV10", "starting_structure": "a calculated one from the Alexandria database"}, "ground_state": {"method": "r²SCAN+rVV10", "program": "dft", "energy_above_hull_meV_per_atom": 60, "magnetic_order": "none"}, "notes_on_the_results": {"notes": ["Every transition is moved up by 0.67 eV, which makes the least direct gap 3.83 eV, as in HSE06. The band gap in HSE06 is 3.71 eV, and without phonons nothing is absorbed between the two.", "The transition across r²SCAN+rVV10's least direct gap, at a point near k = (0.04, −0.04, 0.23), is weak: its Kane energy 2|p|²/m is 0.21 eV, as a mean over polarisations. That is summed over the 2 transitions within about 0.03 eV of the lowest. The first transition at that point whose mean Kane energy is 1 eV or more lies 0.86 eV higher.", "Some polarisation reaches 1 per μm at 3.84 eV, and at 3.97 eV all of them do, a spread of 0.13 eV. The first polarisation lies at 52° from c and the last at 25° from b, 89° apart.", "Up to 11 eV, the mean ε₂, smoothed by 0.1 eV, has peaks of 4.0 at 4.6 eV, 3.2 at 5.9 eV and 2.3 at 8.4 eV."]}, "run_times": {"this_property": ["HSE06 single point with band energies (10 atoms, 24 k-points, bands at 9 k-points): 27 s on 16 vCPUs (Intel Xeon).", "r²SCAN+rVV10 single point with independent-particle optics (10 atoms, 60 k-points, 92 bands, k·p interpolation between the k-points): 98 s on 4 vCPUs (Intel Xeon).", "r²SCAN+rVV10 single point with independent-particle optics (10 atoms, 60 k-points, 1 k-point for the optics, 24 empty bands): 15 s on 16 vCPUs (Intel Xeon).", "Together these used 18 vCPU-minutes."]}}